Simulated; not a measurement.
{"formula": "ScZnGa", "space_group": "P-6m2", "property": "orbital make-up of the electronic states", "method": {"name": "r²SCAN, with Löwdin's projections of the states", "program": "our DFT code", "known_error": "In our tests on 61 crystals, our DFT code and VASP agreed within 0.05 eV on a centre and 1 point on a share nine times in ten, but another choice of orbitals often changes a share by 10 to 60% of itself, and typically moves a centre by 0.1 eV, or by 0.3 for an early metal's d and 0.7 for a metal's p."}, "notes": ["Our DFT code projects the states on free atoms' orbitals, made orthogonal by Löwdin's method, and our own script averages over energy, so counts and shares are approximate.", "A shell's centre is the mean energy of the middle 80% of its filled states, over all its element's atoms, and its marks are the means around their 10% and 90% points. Its count includes its share of the bonds, so a formally empty shell has one too.", "In our tests against measurement (in arXiv:1505.05245 and arXiv:2007.11150), r²SCAN put the d states of Zn and Cd 1.6 to 3.2 eV too high.", "Energies are from the Fermi level, and states are counted down to −17 eV. A shell may have gaps between its marks, so its centre is a mean and needn't be a level. Weight in a distant band can pull a mark far out, and the centre too.", "Densities of states are of both spins, and are converged to about 5%, except beside narrow peaks and in dips. Those at the Fermi level are averaged over about 0.1 eV, so beside a steep edge they take in its tail.", "The rest of the states lies in shells that aren't named, such as most elements' outer s, or in no orbital, as between the atoms. Most metals' empty p shells aren't projected on, so their neighbours' counts and shares take in part of that weight.", "The d shell of Sc is wide enough to take in part of the neighbours' states, so its weight in the filled states and at the Fermi level can be too high."], "caution": "The crystal's structure or ground state is in some doubt; see the notes after the results.", "structure": {"cell": {"a": 4.277, "c": 3.269}, "sites": [["Sc", "1a", 0, 0, 0], ["Zn", "1d", "1/3", "2/3", 0.5], ["Ga", "1f", "2/3", "1/3", 0.5]], "relaxed_in": "r²SCAN", "starting_structure": "a calculated one from the Alexandria database"}, "values": {"filled_shells": {"Sc 3d": {"electrons_per_atom": 2.0, "centre_eV": -1.76, "lower_mark_eV": -5.9, "upper_mark_eV": -0.2}, "Zn 3d": {"electrons_per_atom": 9.9, "centre_eV": -7.6, "lower_mark_eV": -7.9, "upper_mark_eV": -7.3}, "Ga 4s": {"electrons_per_atom": 1.3, "centre_eV": -6.91, "lower_mark_eV": -9.0, "upper_mark_eV": -3.1}, "Ga 4p": {"electrons_per_atom": 3.0, "centre_eV": -2.8, "lower_mark_eV": -6.6, "upper_mark_eV": -0.9}}, "states_at_the_fermi_level_per_eV_per_atom": 0.56, "mean_states_per_eV_per_atom_in_ranges_from_the_fermi_level": {"−1.5 to 0 eV": 0.47, "−0.3 to 0 eV": 0.58, "0 to 0.3 eV": 0.52, "0 to 1.5 eV": 0.4}, "shares_at_the_fermi_level_percent": {"Sc 3d": 69, "Ga 4p": 14, "Zn 3d": 1, "Ga 4s": 1, "the rest": 15}, "states_at_the_fermi_level_per_eV_per_atom_of_its_element": {"Sc 3d": 1.16, "Zn 3d": 0.019, "Ga 4s": 0.009, "Ga 4p": 0.24}}, "ground_state": {"method": "r²SCAN", "program": "our DFT code", "energy_above_hull_meV_per_atom": 44, "magnetic_order": "ferromagnetic", "kind_of_order_is_decided_in_this_method": false}, "notes_on_the_results": {"notes": ["Within 1.5 eV of the Fermi level the density of states, per eV and atom and averaged over about 0.1 eV, is highest (0.60) at −0.15 eV. Within 1.5 eV of the Fermi level it is lowest (0.32) at +1.15 eV.", "The remaining notes are on the crystal's structure and ground state.", "The crystal lies 44 meV per atom above another structure of this formula, one from our own calculations in space group P6_3mc.", "The magnetic order is undecided, since the lowest states are too close to rank with confidence. DFT often gives a metal weak moments that the real one lacks, so this one's may not be real."]}, "run_times": {"this_property": ["Our DFT code, r²SCAN single point with density of states, 2 runs (3 atoms, 6,480-point k-mesh for the density of states, spin-polarised): 70 s (1,100 k-points) and 3.2 min (3,600 k-points) on 4 vCPUs (Intel Xeon)."]}}